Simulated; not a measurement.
{"formula": "URh6Si4", "space_group": "P-6m2", "property": "relaxed structure and formation energy", "method": {"name": "r²SCAN", "program": "dft", "known_error": "On compounds of Pa to Cm in our tests, with or without rVV10, it missed over 50 measured formation enthalpies by 0.07 to 0.08 eV per atom and 147 volumes by 2.2% on average. Its competing phases and elements may have used any of our builds. Put on one zero, their energies agreed within 0.13 meV per atom in nine of ten, but about one magnetic run in fifty ended in another state."}, "notes": ["A learned potential took the relaxation's first steps, and DFT finished it. No distortion of lower symmetry was looked for, except any that an order of spins or orbitals brings, so the crystal may be unstable against one.", "The values with spin–orbit coupling rest on a further run, with no atom moved and the spins started along c. All the others leave it out. With Pa to Cm we haven't tested the coupling's effect on the formation energy against measurement, and it can differ much between functionals and between programs.", "The hull is built from a list of measured and predicted phases of these elements, in the same method. Most of those were relaxed by a learned potential and then loosely by DFT, which in a few left the potential's cell as it was.", "In our tests the cohesive energies of 22 transition metals missed by 0.4 eV per atom on average, and a compound carries its elements' errors in proportion.", "In our tests the cohesive energies of Th to Cm missed by up to 1 eV per atom.", "The states at the Fermi level are averaged over about 0.1 eV.", "A label such as Rh1 counts that element's sites, in the structure's order.", "The formation energy is relative to α-U, fcc Rh and diamond Si.", "Our list of phases has no other structure of this formula, so none was compared.", "A partly filled 5f shell has several states in r²SCAN, and a calculation can end in one that is up to 0.1 eV per atom above the lowest, with another gap and another ranking of the magnetic orders. In our tests, r²SCAN's volumes for metals with moments on uranium ran from 4% too small to 7% too large.", "The moments on uranium are the spins alone, without the orbital moment, which opposes the spin and is usually as large or larger. The real moments on uranium, and their order, may be quite different, and in many such metals they vanish.", "Uranium has no stable isotope, so this crystal is radioactive.", "DFT can miss strong correlation in the 5f bands of uranium, so the real states at the Fermi level may be quite different.", "r²SCAN can give a metal moments that are too large, or that the real one lacks, and can choose the wrong order."], "structure": {"cell": {"a": 6.995, "c": 3.754}, "sites": [["U", "1a", 0, 0, 0], ["Rh", "3j", 0.5326, 0.4674, 0], ["Rh", "3k", 0.1973, 0.8027, 0.5], ["Si", "1c", "1/3", "2/3", 0], ["Si", "3k", 0.7982, 0.2018, 0.5]], "relaxed_in": "r²SCAN", "before_relaxation": {"source": "a calculated one from the Alexandria database", "space_group": "P-6m2", "cell": {"a": 7.037, "c": 3.774}, "sites": [["U", "1a", 0, 0, 0], ["Rh", "3j", 0.5324, 0.4676, 0], ["Rh", "3k", 0.1958, 0.8042, 0.5], ["Si", "1c", "1/3", "2/3", 0], ["Si", "3k", 0.7989, 0.2011, 0.5]]}}, "values": {"formation_energy_eV_per_atom": -0.961, "energy_above_hull_meV_per_atom": 0, "cohesive_energy_eV_per_atom": 6.12, "band_gap_eV": 0.0, "states_at_fermi_level_per_eV_per_atom": 0.33, "unenhanced_sommerfeld_coefficient_mJ_per_K2_per_mol_of_atoms": 0.77, "density_g_per_cm3": 10.1, "volume_Å3_per_atom": 14.46, "magnetic_order": "ferromagnetic", "kind_of_order_is_decided_in_this_method": true, "net_moment_μB_per_formula_unit": 2.14, "formation_energy_with_spin_orbit_eV_per_atom": -0.961, "band_gap_with_spin_orbit_eV": 0.0, "states_at_fermi_level_with_spin_orbit_per_eV_per_atom": 0.37, "dimensions_of_bonding": 3, "is_polar": false, "nearest_neighbours_Å": {"Rh–Si": 2.41, "U–Rh": 3.04}, "neighbours": {"U": "6 Rh at 3.04 Å, 6 Si at 3.08 Å and 2 U at 3.75 Å [6 more Rh at 3.52 Å]", "Rh1": "5 Si (1 at 2.41 and 4 at 2.47 Å) and 6 Rh (2 at 2.81 and 4 at 2.84 Å)", "Rh2": "4 Si (2 at 2.42 and 2 at 2.50 Å), 6 Rh (4 at 2.84 and 2 at 2.85 Å) and 2 U at 3.04 Å", "Si1": "9 Rh (3 at 2.41 and 6 at 2.50 Å) [tricapped trigonal prism]", "Si2": "6 Rh (2 at 2.42 and 4 at 2.47 Å), 2 Si at 2.76 Å and 2 U at 3.08 Å"}, "lowest_mixture_of_other_formulas": [{"formula": "U2Rh12Si7", "space_group": "P-3", "share_of_atoms": 0.545, "formation_energy_eV_per_atom": -0.916, "structure_is_from": "Alexandria"}, {"formula": "Rh3Si2", "space_group": "P-3m1", "share_of_atoms": 0.26, "formation_energy_eV_per_atom": -0.858, "structure_is_from": "the Materials Project"}, {"formula": "URh2Si2", "space_group": "I4/mmm", "share_of_atoms": 0.195, "formation_energy_eV_per_atom": -0.978, "structure_is_from": "the Materials Project"}], "energy_above_that_mixture_meV_per_atom": -48}, "notes_on_the_results": {"notes": ["The relaxed crystal is itself among the listed phases, one from Alexandria."]}, "run_times": {"relaxation_and_ground_state": ["The learned potential PET-OMat, first guess at the structure, which DFT may not use (11 atoms): 14 s on 4 vCPUs (AMD EPYC).", "r²SCAN single point, 5 runs (11 atoms): from 17 s (396 k-points, light settings) to 53 s (637 k-points, spin-polarised) on 4 vCPUs (Intel Xeon), summing to 3.0 min.", "r²SCAN single point, 7 runs (spin-polarised): from 19 s (22 atoms, 198 k-points, light settings) to 2.1 min (44 atoms, 192 k-points) on 16 vCPUs, summing to 7.5 min.", "r²SCAN relaxation (11 atoms, 270 k-points, spin-polarised, 6 steps): 2.8 min on 16 vCPUs (AMD EPYC).", "r²SCAN single point with band energies (11 atoms, 768 k-points, bands at 148 k-points, spin-polarised): 40 s on 16 vCPUs (AMD EPYC).", "r²SCAN single point with density of states (11 atoms, 200 k-points, 1,600-point k-mesh for the density of states, spin-polarised): 23 s on 16 vCPUs (Intel Xeon).", "r²SCAN+SOC single point with density of states (11 atoms, 200 k-points, 1,600-point k-mesh for the density of states): 55 s on 16 vCPUs (Intel Xeon).", "Together these used 3.5 vCPU-hours."]}}